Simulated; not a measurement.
{"formula": "Sc3AgAu", "space_group": "Cmcm", "property": "electric field gradients and quadrupole couplings", "method": {"name": "r²SCAN", "program": "dft", "known_error": "These runs use the DFT code's usual PAW data, as the ground state did."}, "notes": ["The gradients are for atoms at rest. Vzz is the tensor's principal value of largest size. A coupling is the size of eQVzz/h, for the isotope's tabulated quadrupole moment Q (Stone, IAEA, INDC(NDS)-0833, 2021). A site's number counts its element's sites in the structure's order.", "Spin–orbit coupling is left out, which can move the gradients at and beside Au. In our tests it moved some heavy elements' by next to nothing, and Bi's in Bi₂Se₃ by over half.", "The gradients are those of the magnetic state, whose order, uneven filling of the orbitals or slight distortion can give a site a gradient or an asymmetry that the structure's symmetry forbids. Where it makes a site's atoms differ, the largest is given. An NQR line leaves out the hyperfine field of that order, which would split it.", "The remaining notes are on the crystal's structure and ground state.", "r²SCAN can give a metal moments that are too large, or that the real one lacks, and can choose the wrong order."], "caution": "Some of these results are doubtful; see the notes after them.", "structure": {"cell": {"a": 4.774, "b": 18.134, "c": 4.775}, "sites": [["Sc", "4c", 0, 0.0615, 0.25], ["Sc", "4c", 0, 0.25, 0.25], ["Sc", "4c", 0, 0.4388, 0.25], ["Ag", "4c", 0, 0.6515, 0.25], ["Au", "4c", 0, 0.8445, 0.25]], "relaxed_in": "r²SCAN", "starting_structure": "a calculated one from the Alexandria database"}, "values": {"sites": {"Sc1": {"Vzz_1e21_V_per_m2": 1.02, "asymmetry": 0.3, "isotope": "45Sc", "quadrupole_coupling_size_MHz": 5.42, "highest_NQR_line_MHz": 1.15}, "Sc2": {"Vzz_1e21_V_per_m2": null}, "Sc3": {"Vzz_1e21_V_per_m2": 0.62, "asymmetry": 0.35, "isotope": "45Sc", "quadrupole_coupling_size_MHz": 3.32, "highest_NQR_line_MHz": 0.704}, "Ag": {"Vzz_1e21_V_per_m2": -3.42, "asymmetry": 0.01}, "Au": {"Vzz_1e21_V_per_m2": -5.4, "asymmetry": 0.16, "Vzz_axis": "along b", "isotope": "197Au", "quadrupole_coupling_size_MHz": 71.4, "highest_NQR_line_MHz": 35.8}}}, "ground_state": {"method": "r²SCAN", "program": "dft", "energy_above_hull_meV_per_atom": 80, "magnetic_order": "antiferromagnetic"}, "notes_on_the_results": {"notes": ["In 10²¹ V/m², Vzz comes out as −0.18 (asymmetry 0.15) at Sc2. That isn't given as a value, since it changes much with the k-points.", "By Löwdin's projections in the DFT code, Au's d orbitals hold 9.58 electrons, and dxy + dx²−y² − (dxz + dyz)/2 − dz² is 0.00, with z along the axis of Vzz. These counts move charge from anions to cations, so they compare only between sites with like neighbours, and to about 0.03 electron. A positive imbalance makes Vzz more positive, but uneven p orbitals, which aren't counted, often outweigh it.", "The gradient at Au is less sure than the known error says. Those of linear gold(I) were 11 to 38% too small, and those of square-planar gold(III) up to 1.9 mm/s off, most of all where the measured one is near zero.", "At Sc1, Sc3 and Ag, a coarser mesh of k-points may change the gradient by up to a quarter, or by 0.04 × 10²¹ V/m² where it is small."]}, "run_times": {"this_property": ["r²SCAN single point with electric field gradients (20 atoms, 462 k-points, spin-polarised): 64 s on 16 vCPUs (AMD EPYC).", "r²SCAN single point with electric field gradients on a coarser k-mesh as a check (20 atoms, 224 k-points, spin-polarised): 62 s on 16 vCPUs (Intel Xeon).", "r²SCAN single point (20 atoms, 280 k-points, spin-polarised): 1.9 min on 16 vCPUs (AMD EPYC).", "Together these used 64 vCPU-minutes."]}}